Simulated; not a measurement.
{"formula": "Pd2AuIn", "space_group": "Fm-3m", "property": "relaxed structure and formation energy", "method": {"name": "r²SCAN", "program": "dft", "known_error": "On alloys and other crystals with few anions or none in our tests, it missed measured formation enthalpies by 0.05 eV per atom and volumes by 1.5% on average. Its competing phases and elements may have used any of our builds. Put on one zero, their energies agreed within 0.13 meV per atom in nine of ten, but about one magnetic run in fifty ended in another state."}, "notes": ["A learned potential took the relaxation's first steps, and DFT finished it. No distortion of lower symmetry was looked for, except any that an order of spins or orbitals brings, so the crystal may be unstable against one.", "The values with spin–orbit coupling rest on a further run, with no atom moved. All the others leave it out.", "The hull is built from a list of measured and predicted phases of these elements, in the same method. Most of those were relaxed by a learned potential and then loosely by DFT, which in a few left the potential's cell as it was.", "In our tests the cohesive energies of 22 transition metals missed by 0.4 eV per atom on average, and a compound carries its elements' errors in proportion.", "The states at the Fermi level are averaged over about 0.1 eV.", "The formation energy is relative to fcc Pd (ferromagnetic in r²SCAN, unlike the real metal; the moments lower that metal by about 10 meV per Pd atom), fcc Au and tetragonal In.", "The relaxed crystal is itself among the listed phases, one from the Materials Project."], "caution": "Some of these results are doubtful; see the notes after them.", "structure": {"cell": {"a": 6.44}, "sites": [["Pd", "8c", 0.25, 0.25, 0.25], ["Au", "4a", 0, 0, 0], ["In", "4b", 0.5, 0.5, 0.5]], "relaxed_in": "r²SCAN", "before_relaxation": {"source": "a calculated one from the Materials Project", "space_group": "Fm-3m", "cell": {"a": 6.452}, "sites": [["Pd", "8c", 0.25, 0.25, 0.25], ["Au", "4a", 0, 0, 0], ["In", "4b", 0.5, 0.5, 0.5]]}}, "values": {"formation_energy_eV_per_atom": -0.444, "energy_above_hull_meV_per_atom": 34, "cohesive_energy_eV_per_atom": 3.95, "band_gap_eV": 0.0, "states_at_fermi_level_per_eV_per_atom": 0.36, "unenhanced_sommerfeld_coefficient_mJ_per_K2_per_mol_of_atoms": 0.84, "density_g_per_cm3": 13.04, "volume_Å3_per_atom": 16.7, "magnetic_order": "none", "formation_energy_with_spin_orbit_eV_per_atom": -0.445, "band_gap_with_spin_orbit_eV": 0.0, "states_at_fermi_level_with_spin_orbit_per_eV_per_atom": 0.36, "dimensions_of_bonding": 3, "is_polar": false, "nearest_neighbours_Å": {"Pd–Au": 2.79, "Pd–In": 2.79}, "neighbours": {"Pd": "4 In at 2.79 Å, 4 Au at 2.79 Å and 6 Pd at 3.22 Å", "Au": "8 Pd at 2.79 Å and 6 In at 3.22 Å", "In": "8 Pd at 2.79 Å and 6 Au at 3.22 Å"}, "lowest_mixture_of_other_formulas": [{"formula": "Pd3Au3In2", "space_group": "Pmmm", "share_of_atoms": 0.5, "formation_energy_eV_per_atom": -0.39, "structure_is_from": "Alexandria"}, {"formula": "Pd5AuIn2", "space_group": "Pbam", "share_of_atoms": 0.5, "formation_energy_eV_per_atom": -0.484, "structure_is_from": "Alexandria"}], "energy_above_that_mixture_meV_per_atom": -7}, "notes_on_the_results": {"notes": ["In a separate calculation of its elastic constants at 0 K, a strain lowered the structure's energy, so it came out mechanically unstable. These values are for it undistorted.", "The crystal lies 34 meV per atom above another structure of this formula, one from OQMD in space group P4/mmm. That structure has a formation energy of −0.478 eV per atom and 16.6 Å³ per atom, and is listed with 4 atoms in its primitive cell. On its own mesh of k-points, that structure's gap is zero in r²SCAN.", "No lower state came from starting with parallel spins."]}, "run_times": {"relaxation_and_ground_state": ["The learned potential PET-MAD, first guess at the structure, which DFT may not use (4 atoms): 13 s on 4 vCPUs (Intel Xeon).", "r²SCAN single point, 4 runs (4 atoms): from 5 s (5×5×5 k-mesh, spin-polarised) to 9 s (8×8×8 k-mesh, spin-polarised, light settings) on 4 vCPUs (AMD EPYC), summing to 24 s.", "r²SCAN relaxation, 2 runs (4 atoms, 4 steps): 5 s (8×8×8 k-mesh) and 10 s (15×15×15 k-mesh) on 4 vCPUs (AMD EPYC).", "r²SCAN single point with band energies (4 atoms, 9×9×9 k-mesh, bands at 132 k-points): 12 s on 4 vCPUs (AMD EPYC).", "r²SCAN single point with density of states (4 atoms, 13×13×13 k-mesh): 13 s on 4 vCPUs (AMD EPYC).", "r²SCAN+SOC single point with density of states (4 atoms, 13×13×13 k-mesh): 9 s on 16 vCPUs (AMD EPYC).", "Together these used 7.5 vCPU-minutes."]}}